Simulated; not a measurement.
{"formula": "CuGa3P2Se2", "space_group": "P-4m2", "property": "band gap", "method": {"name": "HSE06, without phonons or spin–orbit coupling, but for the values that name the coupling", "program": "dft", "known_error": "In our tests on 80 compounds of Cu or Ag, HSE06 missed the measured gap by 0.35 eV on average, and was usually too narrow."}, "values": {"band_gap_eV": 1.57, "gap_type": "direct", "valence_top_at": "Γ", "conduction_bottom_at": "Γ", "least_direct_gap_eV": 1.57, "band_gap_with_spin_orbit_eV": 1.55}, "structure": {"cell": {"a": 3.884, "c": 11.142}, "sites": [["Cu", "1a", 0, 0, 0], ["Ga", "1d", 0, 0, 0.5], ["Ga", "2f", 0.5, 0.5, 0.2578], ["P", "2g", 0, 0.5, 0.3783], ["Se", "2g", 0, 0.5, 0.8745]], "relaxed_in": "r²SCAN", "starting_structure": "a calculated one, made by putting other elements into a structure from the Materials Project or the Crystallography Open Database and relaxing it with the learned potential PET-OMat"}, "ground_state": {"method": "r²SCAN", "program": "dft", "energy_above_hull_meV_per_atom": 8, "band_gap_eV": 0.85, "magnetic_order": "none"}, "notes_on_the_results": {"notes": ["The gap with spin–orbit coupling is HSE06's, less the 0.02 eV that the coupling takes from the gap in r²SCAN on this structure."]}, "run_times": {"this_property": ["HSE06 single point with band energies (8 atoms, 147 k-points, bands at 3 k-points): 43 s on 16 vCPUs (AMD EPYC).", "r²SCAN+SOC single point with band energies (8 atoms, 100 k-points, with a search for the band edges): 64 s on 16 vCPUs (AMD EPYC).", "Together these used 29 vCPU-minutes.", "Of these, the runs added for a study of the band edges with spin–orbit coupling used 17 vCPU-minutes."]}}